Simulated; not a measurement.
{"formula": "TiSi", "space_group": "Cmcm", "property": "dilute substitutional solute", "of": {"solute": "B", "on_the_site_of": "Si"}, "method": {"name": "r²SCAN supercell, relaxed in a fixed cell and corrected for its strain", "program": "dft", "known_error": "In pure non-magnetic metals, plain r²SCAN missed 22 measured heats of solution by 0.13 eV on average and up to 0.5, 32 changes of volume by 0.6 Å³ and up to 3.8, with transition metals' the worst, and 18 bindings with a vacancy by 0.07 eV and up to 0.2, and all three heats at saturation were 0.3 to 0.7 eV too high; no compound was checked."}, "notes": ["One atom of B took the place of one of Si in a supercell of 48 atoms that repeats every 9.4 Å, and the atoms were relaxed in the fixed cell."], "structure": {"cell": {"a": 3.509, "b": 9.358, "c": 3.593}, "sites": [["Ti", "4c", 0, 0.144, 0.25], ["Si", "4c", 0, 0.4171, 0.25]], "relaxed_in": "r²SCAN", "starting_structure": "a calculated one from the Alexandria database"}, "values": {"replaces": "Si", "heat_of_solution_from_its_element_eV": -0.15, "chemical_potential_of_the_replaced_atom_for_that_heat_from_its_element_eV": -0.54, "heat_of_solution_at_saturation_eV": 1.0, "change_of_volume_Å3_per_solute_atom": -8.5, "strongest_binding_with_a_neighbouring_vacancy_eV": -0.01, "that_vacancy_is_of": "Ti"}, "ground_state": {"method": "r²SCAN", "program": "dft", "energy_above_hull_meV_per_atom": 0, "magnetic_order": "none"}, "notes_on_the_results": {"notes": ["Its heat of solution on Si is −0.15 eV, counted from α-rhombohedral B (space group R-3m), so dissolving it gives off heat. That is for the growth of the host that favours the solute most, with a chemical potential, counted from the element at 0 K, of −0.54 eV for Si, in equilibrium with solid Ti₅Si₄ from the Materials Project. At saturation the heat on Si is 1.00 eV, with chemical potentials, counted from the elements at 0 K, of −1.15 eV for B and −0.54 eV for Si, in equilibrium with solid Ti₅Si₄ from the Materials Project and solid TiB₂ from the Materials Project. The higher the heat at saturation, the less dissolves there. The other elements' sites weren't calculated, and may be cheaper.", "Relaxing moves the nearest atoms: 2 Si by 0.13 Å inwards; 7 Ti by up to 0.13 Å inwards. The B ends 0.11 Å off the site, and as nearest neighbours has 2 Si at 2.18 Å and 7 Ti at 2.51 to 2.68 Å. By the cell's stress and the host's bulk modulus, each atom of B would shrink the crystal by 8.5 Å³, or 58% of a mean atom's volume. For the fixed cell's strain, 0.03 eV has been taken off its energy there. This state has no moments, and no run started with one on the solute.", "Its binding energy with a vacancy of Ti at 2.75 Å is −0.01 eV, which is too little to tell from none. There the B, which is on Si, moves 0.03 Å towards the empty site. With other neighbours it is −0.19 eV for Ti at 2.56 Å, −0.30 eV for Ti at 2.58 Å and −0.43 eV for Si at 2.37 Å. Each is counted from the solute and the vacancy in cells of their own, with every cell corrected for its strain. A lone vacancy takes 2.15 eV on Ti and 2.15 eV on Si, in the growth for which the heat of solution is given.", "No site between the atoms was calculated, and B usually prefers one in a metal. Each cell was relaxed again after the B, or a lone vacancy's neighbour, had been pushed 0.3 Å off its place, so that no symmetry could hold it. That gained no more than 0.02 eV. A lower form may still have been missed. Zero-point motion and the entropy of vibrations are left out."]}, "run_times": {"this_property": ["Choice of a supercell: 2 s on 16 vCPUs (AMD EPYC).", "r²SCAN single point, 3 runs (4 atoms, 2,304 k-points): 9 to 10 s each on 4 vCPUs (AMD EPYC), summing to 28 s.", "r²SCAN single point, 14 runs: from 25 s (47 atoms, 3×3×3 k-mesh, spin-polarised) to 2.9 min (47 atoms, 192 k-points, spin-polarised) on 16 vCPUs (AMD EPYC), summing to 15 min.", "r²SCAN relaxation in a fixed cell, 23 runs (3×3×3 k-mesh): from 14 s (48 atoms, 4 steps) to 2.0 min (47 atoms, spin-polarised, 5 steps) on 16 vCPUs (AMD EPYC), summing to 16 min.", "Together these used 8.2 vCPU-hours.", "Its runs, timed or not, include those on the perfect crystal, but not any shared ones behind its elements' energies and its competing phases."]}}